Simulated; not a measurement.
{"formula": "C16H14O7", "space_group": "P-1", "property": "effective masses", "method": {"name": "r²SCAN+rVV10 without spin–orbit coupling or phonons, as the bare bands' conductivity masses, averaged over each edge's carriers at 300 K", "program": "The DFT code and BoltzTraP2 26.3.1"}, "notes": ["A carrier's mass is the harmonic mean over directions.", "The distance to the next band is the least at one k-point, among the states within 0.1 eV of the edge.", "A density-of-states mass gives the effective density of states at 300 K, and can lie under the conductivity mass where a band isn't parabolic.", "Values are capped at 50 mₑ. A heavier mass is only rough, and the interpolation's noise can make it far too light.", "Coordinates of k are in the reciprocal axes of the conventional cell."], "caution": "The crystal's structure or ground state is in some doubt; see the notes after the results.", "values": {"electron_mass_mₑ": 27, "electron_masses_by_direction_mₑ": {"at 6° from a": 10, "at 8° from the normal to the ac plane": "over 50", "at 7° from the normal to the ab plane": "over 50"}, "electron_density_of_states_mass_mₑ": 11, "effective_density_of_conduction_states_at_300_K_per_cm3": 9.6e+20, "conduction_bottom_at": "zone-boundary point k = (0.5, −0.5, 0)", "distance_to_the_next_conduction_band_eV": 0.06, "hole_mass_mₑ": 12, "hole_masses_by_direction_mₑ": {"at 8° from [1−10]": 5.3, "at 26° from a": 22, "at 2° from the normal to the ab plane": "over 50"}, "hole_density_of_states_mass_mₑ": 11, "effective_density_of_valence_states_at_300_K_per_cm3": 8.9e+20, "valence_top_at": "near k = (0.19, 0.19, 0.33)", "distance_to_the_next_valence_band_eV": 0.02}, "structure": {"cell": {"a": 6.548, "b": 9.265, "c": 12.144, "alpha": 78.4, "beta": 78.66, "gamma": 89.45}, "sites": [["C", "2i", 0.0177, 0.3244, 0.091], ["C", "2i", 0.0313, 0.9286, 0.8171], ["C", "2i", 0.0267, 0.0764, 0.8283], ["C", "2i", 0.0914, 0.8935, 0.7089], ["C", "2i", 0.083, 0.1874, 0.733], ["C", "2i", 0.1456, 0.006, 0.6135], ["C", "2i", 0.1444, 0.1543, 0.6234], ["C", "2i", 0.2172, 0.2696, 0.524], ["C", "2i", 0.23, 0.4176, 0.5218], ["C", "2i", 0.3106, 0.5154, 0.4178], ["C", "2i", 0.3195, 0.6755, 0.4224], ["C", "2i", 0.3683, 0.3081, 0.3215], ["C", "2i", 0.3789, 0.4634, 0.319], ["C", "2i", 0.4035, 0.9166, 0.3136], ["C", "2i", 0.443, 0.7027, 0.0321], ["C", "2i", 0.4845, 0.5533, 0.206], ["H", "2i", -0.0174, 0.1013, 0.913], ["H", "2i", 0.0698, 0.3833, 0.0031], ["H", "2i", 0.1245, 0.3495, 0.1437], ["H", "2i", 0.0826, 0.3001, 0.7448], ["H", "2i", 0.0985, 0.7807, 0.6976], ["H", "2i", 0.1402, 0.6461, 0.8741], ["H", "2i", 0.1815, 0.4611, 0.5986], ["H", "2i", 0.1925, 0.9769, 0.5306], ["H", "2i", 0.2473, 0.9573, 0.3149], ["H", "2i", 0.3144, 0.7585, 0.9991], ["H", "2i", 0.4638, 0.9431, 0.3845], ["H", "2i", 0.506, 0.9625, 0.2326], ["H", "2i", 0.4791, 0.3647, 0.0263], ["H", "2i", 0.4448, 0.2187, 0.9557], ["O", "2i", 0.0245, 0.1717, 0.0847], ["O", "2i", 0.2598, 0.7211, 0.5098], ["O", "2i", 0.282, 0.2189, 0.4263], ["O", "2i", 0.3277, 0.4344, 0.8234], ["O", "2i", 0.3502, 0.6106, 0.1412], ["O", "2i", 0.3989, 0.7589, 0.321], ["O", "2i", 0.4245, 0.2479, 0.2411]], "relaxed_in": "r²SCAN+rVV10", "starting_structure": "a measured one from the Crystallography Open Database"}, "ground_state": {"method": "r²SCAN+rVV10", "program": "dft", "energy_above_hull_meV_per_atom": 260, "magnetic_order": "none"}, "notes_on_the_results": {"notes": ["Electrons, whose edge lies at the zone-boundary point k = (0.5, −0.5, 0): 10.5 mₑ at 6° from a, 79 at 8° from the normal to the ac plane and 480 at 7° from the normal to the ab plane, with a harmonic mean of 27.3. Their density-of-states mass, with all bands and valleys, is 11.3 mₑ. At the edge's own wavevector, the next band lies 0.16 eV higher. Among the states within 0.1 eV of the edge, that vertical distance falls to about 0.06 eV.", "Holes, whose edge lies at a point near k = (0.19, 0.19, 0.33): 5.26 mₑ at 8° from [1−10], 21.5 at 26° from a and 240 at 2° from the normal to the ab plane, with a harmonic mean of 12.5. Their density-of-states mass, with all bands and valleys, is 10.8 mₑ. At the edge's own wavevector, the next band lies 0.22 eV lower. Among the states within 0.1 eV of the edge, that vertical distance falls to about 0.02 eV.", "The remaining notes are on the crystal's structure and ground state.", "Its volume ends 9% smaller than in the measured structure from which it began. The calculation leaves out thermal and zero-point expansion.", "In our tests on crystals of molecules, so narrow a gap in r²SCAN+rVV10 was typically 25 to 40% narrower than HSE06's, which may itself be too narrow."], "on_the_method": {"known_error": "We have no test on crystals of molecules or on bands as narrow as its electrons' and holes', whose masses depend strongly on the functional, and whose real carriers often hop as small polarons."}}, "run_times": {"this_property": ["r²SCAN+rVV10 single point with band energies, 6 runs (74 atoms, 16 k-points): from 18 s (bands at 1 k-point) to 2.2 min (bands at 320 k-points) on 16 vCPUs, summing to 6.2 min.", "BoltzTraP2, band interpolation and Boltzmann transport (74 atoms, 4 bands, 357 irreducible k-points): 4 s on 4 vCPUs (AMD EPYC).", "Together these used 1.7 vCPU-hours."]}}